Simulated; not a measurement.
{"formula": "Ge4SiS6", "space_group": "Cc", "property": "large polarons", "method": {"name": "r²SCAN+rVV10, by Fröhlich's model and Feynman's solution of it, from the band masses, the Born charges and the vibrations at Γ, with the response to a field in r²SCAN", "program": "dft", "known_error": "In our tests on six simple semiconductors and halides, the electrons' coupling lay within 20% of the value that follows from measurements in five (listed by Devreese, arXiv:cond-mat/0004497) and was half of it in CuCl (whose measured phonon we took from memory), and holes, edges of d or f bands and compounds of Pb, Bi or Po weren't tested."}, "notes": ["Masses are in electron masses, at the polar phonons' energy from each band edge, and α is the Fröhlich coupling. The model leaves out short-range forces, which can trap a carrier whatever its α.", "Here k is in the reciprocal vectors of the cell that is given.", "The remaining notes are on the crystal's structure and ground state.", "The gap in r²SCAN+rVV10 is typically 20 to 30% too narrow, by our tests."], "values": {"electron_frohlich_coupling": 1.35, "electron_polaron_binding_meV": 40, "electron_polaron_mass_m_e": 1.4, "hole_frohlich_coupling": 1.49, "hole_polaron_binding_meV": 45, "hole_polaron_mass_m_e": 1.7, "mean_longitudinal_polar_phonon_meV": 29}, "structure": {"cell": {"a": 13.762, "b": 6.585, "c": 12.298, "beta": 110.94}, "sites": [["Ge", "4a", 0, 0.0534, 0], ["Ge", "4a", 0.0424, 0.3742, 0.2851], ["Ge", "4a", 0.2261, 0.2797, 0.7194], ["Ge", "4a", 0.3701, 0.0943, 0.0613], ["Si", "4a", 0.3175, 0.2331, 0.2897], ["S", "4a", 0.0644, 0.2469, 0.4642], ["S", "4a", 0.2306, 0.2474, 0.11], ["S", "4a", 0.2505, 0.0004, 0.8622], ["S", "4a", 0.3068, 0.4968, 0.3863], ["S", "4a", 0.3717, 0.2288, 0.6609], ["S", "4a", 0.4812, 0.2301, 0.3225]], "relaxed_in": "r²SCAN+rVV10", "starting_structure": "a calculated one from the Alexandria database"}, "ground_state": {"method": "r²SCAN+rVV10", "program": "dft", "energy_above_hull_meV_per_atom": 123, "magnetic_order": "none"}, "notes_on_the_results": {"notes": ["ε∞ is 7.43 and ε₀ is 13.3, and 1/ε∞ − 1/ε₀, as a mean over directions, is 0.0587. The longitudinal polar modes that screen most lie between 12 and 62 meV. One mean stands for them only roughly.", "Electrons, at a point near k = (0.47, 0, −0.18): the conductivity mass is 1.0, and α uses ⟨√m⟩² = 1.0. Summed over the polar modes, α is 1.35, and with a mean phonon of 29 meV the length √(ħ/2mω) is 11.2 Å. The polaron is bound by 40.1 meV, and its mass is 1.4. With the band's anisotropy, the coupling adds to the polaron's mass, to first order, as α = 1.55 would in a round band. By direction and band, the masses run from about 0.48 to 1.9 or more, so one mass stands for them only roughly. At 0.21 Å⁻¹ from this edge the band is still within 0.01 eV of it, where even the heaviest fitted mass would put it 0.09 eV away. So the band is flatter along that way than the model takes it to be, or has another valley there, and these carriers' values are rough.", "Holes, at a point near k = (0.56, 0, 0.28): the conductivity mass is 1.3, and α uses ⟨√m⟩² = 1.3. Summed over the polar modes, α is 1.49, and with a mean phonon of 29 meV the length √(ħ/2mω) is 10.2 Å. The polaron is bound by 44.6 meV, and its mass is 1.7.", "Each band within 0.12 eV of an edge is calculated out to 0.4 Å⁻¹ from it, and interpolated smoothly between the calculated directions. The conductivity mass is from the carriers' mean squared speed in those bands, by Boltzmann's weights. Their kT is set to two fifths of the phonons' energy, so that a parabolic band's current would be carried at that energy.", "For the coupling and the range of masses, a band is taken as a parabola in each direction, which understates α and the polaron's mass where it flattens further out. Where it doesn't reach the phonons' energy, the parabola is fitted where it comes nearest to that, and is rough. In the coupling, a split-off band counts by its Boltzmann factor at 300 K, or is left out if it's over 0.04 eV away and flat in some direction. A polaron's mass is the conductivity mass times the factor that Feynman's whole solution gives for the ellipsoid that best fits its band."]}, "run_times": {"this_property": ["r²SCAN+rVV10 finite-difference Γ-point phonons with their ground state (22 atoms, 30 k-points): 17 s on one H100 GPU.", "r²SCAN DFPT permittivity and Born charges with their ground state (22 atoms, 30 k-points, further k-points of its own for the field's response): 28 s on 16 vCPUs (AMD EPYC).", "r²SCAN+rVV10 single point with band energies, 2 runs (22 atoms, 24 k-points, bands at 197 k-points): 28 to 82 s each on 16 vCPUs.", "r²SCAN+rVV10 single point with band energies, 2 runs (22 atoms, 24 k-points, bands at 1 k-point): 25 to 35 s each on 4 vCPUs (Intel Xeon).", "Together these used 41 vCPU-minutes and 17 s of an H100."]}}